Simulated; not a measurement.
{"formula": "TlBi4F13", "space_group": "I-4", "property": "refractive index and optical absorption", "method": {"name": "r²SCAN with spin–orbit coupling, by independent particles, with the shift that would give HSE06's gap without the coupling, and without excitons, local fields or phonons", "program": "dft", "known_error": "In our tests it missed 15 measured gaps of compounds of Tl, Pb or Bi by 0.4 eV on average, mostly too low, and eight refractive indices were 4% too high."}, "notes": ["Each transition is smeared by 0.1 eV, which limits how well an onset is placed.", "In our tests on five halides of Tl or Pb, HSE06's gap with the coupling was 0.4 to 1.0 eV narrower than the measured one.", "The remaining notes are on the crystal's structure and ground state.", "Without spin–orbit coupling, the gap in r²SCAN of a compound of Pb, Bi or Po can be far wider than the real one, as it is in PbTe and Bi₂Te₃.", "With spin–orbit coupling a gap in r²SCAN is usually too narrow, so it needn't be nearer the real one than the gap without."], "structure": {"cell": {"a": 9.178, "c": 6.382}, "sites": [["Tl", "2a", 0, 0, 0], ["Bi", "8g", 0.0513, 0.3023, 0.5053], ["F", "2c", 0, 0.5, 0.25], ["F", "8g", 0.0616, 0.3591, 0.8917], ["F", "8g", 0.0896, 0.8555, 0.6619], ["F", "8g", 0.1187, 0.7599, 0.2797]], "relaxed_in": "r²SCAN", "starting_structure": "a guess, made by putting other elements into another crystal's structure, and relaxing or resizing it with learned potentials"}, "values": {"refractive_index_at_long_wavelengths": 1.85, "electronic_permittivity": 3.44, "refractive_index_at_589_nm": 1.89, "refractive_index_at_589_nm_by_polarisation": {"across c": 1.89, "along c": 1.9}, "birefringence_at_long_wavelengths": 0.006, "birefringence_at_589_nm": 0.008, "abbe_number": 31, "onset_of_direct_absorption_at_1_per_μm_eV": 4.75, "onset_above_band_gap_eV": 0.08, "onset_of_direct_absorption_at_10_per_μm_eV": 5.78, "direct_absorption_at_589_nm_per_μm": 0, "efficiency_of_an_ideal_solar_cell_0.5_μm_thick_by_direct_absorption_percent": 0.0}, "ground_state": {"method": "r²SCAN", "program": "dft", "energy_above_hull_meV_per_atom": 0, "magnetic_order": "none"}, "notes_on_the_results": {"notes": ["Every transition is moved up by 0.66 eV, which without the coupling would make the least direct gap 5.59 eV, as in HSE06. The coupling narrows r²SCAN's least direct gap by 0.84 eV, to 4.09 eV, which the shift makes 4.75 eV. It narrows r²SCAN's band gap by 0.87 eV, and the same change turns the 5.54 eV in HSE06 into 4.67 eV.", "Up to 12 eV, the mean ε₂, smoothed by 0.1 eV, has 5 peaks, of which the lowest in energy and the most prominent are 0.74 at 5.1 eV, 6.8 at 6.4 eV, 4.3 at 8.5 eV and 5.1 at 9.9 eV.", "Without the coupling, by the same functional and shift, absorption would reach 1 per μm at 5.59 eV, which is 0.05 eV above its band gap of 5.54 eV; the index at 589 nm would be 1.85; the Abbe number would be 38.2; a film's efficiency would be 0.0%."]}, "run_times": {"this_property": ["r²SCAN single point, 2 runs (18 atoms): 10 s (32 k-points) and 25 s (160 k-points) on 4 vCPUs (Intel Xeon).", "HSE06 single point with band energies (18 atoms, 3×3×3 k-mesh, bands at 5 k-points): 37 s on 16 vCPUs (Intel Xeon).", "r²SCAN+SOC single point with band energies (18 atoms, 32 k-points, with a search for the band edges over many further k-points): 18 s on 16 vCPUs (Intel Xeon).", "r²SCAN+SOC single point with independent-particle optics (18 atoms, 5×5×5 k-mesh, 15×15×15 k-mesh for the optics, 278 bands): 26 min on 16 vCPUs (Intel Xeon).", "r²SCAN single point with independent-particle optics (18 atoms, 5×5×5 k-mesh, 15×15×15 k-mesh for the optics, 139 bands): 4.5 min on 16 vCPUs (Intel Xeon).", "r²SCAN single point with independent-particle optics (18 atoms, 81 k-points, 139 bands, k·p interpolation between the k-points): 81 s on 4 vCPUs (Intel Xeon).", "Together these used 8.6 vCPU-hours."]}}